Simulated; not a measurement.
{"formula": "CuSCN", "space_group": "R3m", "property": "point defect", "of": {"defect": "interstitial S"}, "method": {"name": "HSE06 supercell at one k-point, with the atoms held where r²SCAN left them after a search in PBEsol, and corrected for its size", "program": "VASP 6.6.1, with our DFT code for the band gap and the permittivities, and pydefect 0.10.1 for the correction", "known_error": "This sort of defect wasn't checked systematically, but donors' levels deeper than 0.1 eV were 0.3 eV from measured ones on average, and anion vacancies' 0.5 eV."}, "notes": ["Charges from +2 to −2 were calculated, in a supercell of 48 atoms whose images lie 9.6 Å apart. There, at one mean-value k-point, away from Γ, VASP relaxed 25 defect structures with PBEsol, and then, with r²SCAN, the best at each charge that the defect held. A relaxation stops, often at its first step in the second functional, once it is predicted to gain under 4 meV more in the first or 8 meV in the second, and that gain is counted. One that runs out of steps may have up to 50 meV left. The size correction (after Kumagai and Oba) uses a static permittivity of 4.8 to 6.4 by axis.", "Each charge's spin was chosen at a k-point that splits degenerate levels, and in PBEsol unless another came close there, so a higher one may be the true one. Only its likeliest places were calculated, so a lower one may have been missed. Only the nearest neighbours are listed, so longer bonds may be left out.", "The remaining notes are on the crystal's structure and ground state.", "r²SCAN puts Cu's and Ag's filled d levels too high, so such a compound's gap is typically 0.6 to 1.1 eV too narrow, and can close."], "caution": "Some of these results are doubtful; see the notes after them.", "values": {"host_band_gap_eV": 3.42, "stable_charges": [0, -1, -2], "transition_levels": [{"charges": "0/-1", "above_valence_band_eV": 1.59, "below_conduction_band_eV": 1.83}, {"charges": "-1/-2", "above_valence_band_eV": 2.11, "below_conduction_band_eV": 1.31}]}, "structure": {"cell": {"a": 3.788, "c": 16.377}, "sites": [["Cu", "3a", 0, 0, 0], ["C", "3a", 0, 0, 0.1862], ["N", "3a", 0, 0, 0.115], ["S", "3a", 0, 0, 0.2876]], "relaxed_in": "r²SCAN", "starting_structure": "a calculated one from the Materials Project"}, "ground_state": {"method": "r²SCAN", "program": "our DFT code", "energy_above_hull_meV_per_atom": 286, "magnetic_order": "none"}, "notes_on_the_results": {"notes": ["VASP then ran HSE06 on five of the defect's structures and on the perfect cell, with the atoms held. Those are the states that were stable in r²SCAN or might become so, and the hybrid hasn't tested any other charge. The valence-band top is the perfect cell's highest level, moved by r²SCAN's step from its k-point to the true top, and the gap of 3.4 eV is HSE06's by our DFT code.", "As the Fermi level rises through the gap, the defect's charge goes from 0 to −1, then −2. (0/−1) lies 1.59 eV above the valence-band top and 1.83 eV below the conduction-band bottom. (−1/−2) lies 2.11 eV above the valence-band top and 1.31 eV below the conduction-band bottom. No positive state was found to be stable in the gap.", "Counting from the valence-band top, the study from r²SCAN's energies, in the same gap, has (0/−1) at 1.25 eV; (−1/−2) at 2.12 eV.", "At a charge of −2, it has 3 Cu at 2.24 Å, and 3 N atoms have moved 0.8 to 0.9 Å away from it. At a charge of −1, with one unpaired electron and 70% of the atoms' spin on two Cu and one S, it has 3 Cu at 2.24 Å, and one Cu atom has moved 1.0 Å towards it. At a charge of 0, it has 1 C at 1.65 Å and 1 Cu at 2.25 Å, and one S atom has moved 1.0 Å away from it.", "At a charge of −1, HSE06 leaves a force of 0.7 eV/Å, net of any in the perfect cell, on an atom, so that state might gain up to some tenths of an eV by relaxing.", "At a charge of −1 and −2 at least one starting structure didn't settle, or rearranged the whole cell, and is left out.", "HSE06 often makes so wide a gap too narrow, by a few tenths of an eV or, in the widest, by over 2 eV, so levels may lie further from one edge or both than is given, and one just inside the true gap may be missed."]}, "run_times": {"this_property": ["Our DFT code, r²SCAN single point (4 atoms, 196 k-points): 5 s on 4 vCPUs (Intel Xeon Platinum 8259CL).", "Our DFT code, HSE06 single point with band energies (4 atoms, 196 k-points, bands at 1 k-point): 9 s on 16 vCPUs (AMD EPYC).", "Our DFT code, r²SCAN single point with band energies (4 atoms, 320 k-points, bands at 4 k-points): 3 s on 4 vCPUs (Intel Xeon 6975P-C).", "Our DFT code, r²SCAN DFPT Γ-point phonons, permittivity and Born charges with their ground state (4 atoms, 196 k-points, further k-points of its own for the field's response): 38 s on 4 vCPUs (Intel Xeon Platinum 8259CL).", "pydefect, finite-size charge corrections, 33 runs: 2 to 4 s each on 4 vCPUs, summing to 81 s.", "Its runs, timed or not, include those on the perfect crystal, and the semilocal search for the defect's structures."]}}